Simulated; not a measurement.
{"what": "the N 1s, Hf 4f and O 1s XPS lines at a defect", "defect": "a vacancy of O", "passivant": "N", "place": "1.0 Å into the amorphous HfO₂ from interface 1, amorphous InGa₃Zn₂O₈ under amorphous HfO₂", "stack": "amorphous HfO₂ on amorphous InGa₃Zn₂O₈", "series": ["XPS lines: N at the O vacancy of amorphous HfO₂ in a stack of amorphous HfO₂ on amorphous InGa₃Zn₂O₈, by its depth at interface 1, amorphous InGa₃Zn₂O₈ under amorphous HfO₂"], "model": "The clean cell has 260 atoms and is 11.0 × 11.0 Å in the plane. It repeats 14 Å of amorphous InGa₃Zn₂O₈ and 12 Å of amorphous HfO₂, with no vacuum. The periodic stack has 14 Å of amorphous InGa₃Zn₂O₈ and 12 Å of amorphous HfO₂, with two abrupt interfaces and no hydrogen. Both glasses were melted and quenched together, with walls to keep their cations from mixing, on the learned potential NEP89, and then annealed on the learned potential PET-MAD, while a restraint kept the layers from polarising along the normal. This one was chosen from 8 that r²SCAN relaxed, by their energies, gaps, built-in fields and odd coordinations. It was quenched as InGaZnO₄, and Ga then replaced half of the In, evenly in depth and on the sites with fewer neighbours. r²SCAN aged it by keeping whichever of 601 local disturbances lowered it, and relaxed its atoms and its period at a fixed area. The glass rearranged on that replacement, with atoms moving by up to 2.3 Å, so a site may have other neighbours than in the InGaZnO₄ stack. It is one model of many possible local structures.", "method": "XPS binding energies by ΔSCF in VASP 6.6.1, with plane waves to 420 eV and PAW potentials, in the screened hybrid HSE06, the meta-GGA r²SCAN and the GGA PBEsol, each self-consistent. A binding energy is the total energy with one core electron taken from one atom, less the ground state's, with the atoms held. The valence electrons relax about the hole. The hole is spherical and has no spin, and the other core electrons are frozen, so there are no multiplets, spin–orbit splittings, satellites or widths. The structures were relaxed beforehand in our DFT code's HSE06. The runs have the one k-point (¼, ¼, ¼). The electron leaves the cell, and the hole's periodic images are removed by this study's own solution of Komsa and Pasquarello's model, with the layers' calculated optical permittivities. That leaves a lone hole at its nearest interface, with the thick layer on each side going on for ever, and with any layer of under 8.5 Å between them as it is. No layer has free carriers. The defect has the lowest form that a search found near its site, from starts that were built by rule or proposed by learned potentials. It's named as it was built, and its bonds show what it became. Only a few of the added and near atoms have a hole. Most near ones were picked for a bond to an added atom or for the largest change of their potential in our DFT code, so they aren't typical. Each charge has the spin that a search for lower electronic states found in our DFT code, and keeps it with the hole. Of the charges that stayed at the defect, those given are up to three that HSE06 has lowest as the Fermi level crosses the upper half of the gap of amorphous InGa₃Zn₂O₈, with the one at its top, and the neutral one of a bare O vacancy. None under −4 was tried, and those over +4 only for some impurities and added protons. The defect's own images are removed by that model too, with static permittivities, and its cell is lined up with the clean stack at the far atoms. The PAW files are Ga_d, Hf_sv_GW, In_d, N, O and Zn. VASP's warning from BRMIX comes once, as a charged cell's run starts from neutral atoms' densities, and is harmless there. Where mixing didn't settle, a run went on by direct minimisation, and any error from FEXCP is that first try's.", "known_errors": "Against measurements, this study's HSE06 values (r²SCAN's at metals) were off on average by 0.32 eV (28.4%) in 55 shifts of atoms at interfaces or defects (with the right sign in 50 of the 51 of 0.3 eV or more), 0.33 eV (12.1%) in 16 shifts between layers (with the right sign in 16 of the 16 of 0.3 eV or more) and 0.42 eV (42% of a typical shift of 1 eV) in 38 lines counted from another element's or from a metal's Fermi level. Our marks are 25% with nine right signs in ten for each of the first two groups, and 0.5 eV for the third. By those, the first misses. Without GeO₂'s values, whose miss led us to change Ge's PAW file, the first group was 0.29 eV (26.6%) off, and the first misses. 49 more measured values have no calculated one. A measured peak's assignment to a bonding is itself often inferred, and some were measured on another shell, as Ga's and Ge's 3d. Of the shifts in the first two groups, O's 12 were 0.50 eV (32.1%) off. As a test of the frozen core, HSE06's shifts between gas molecules were set against all-electron ΔSCF in PySCF: N 1s was, on average over 5 shifts, 0.07 eV (2%) off; Hf 4f was, on average over 3 shifts, 0.29 eV (21%) too large; O 1s was, on average over 15 shifts, 0.02 eV (1%) off. In r²SCAN, a cell of twice the area moved six shifts in three clean stacks by up to 0.04 eV (4% of a shift of 1 eV), and a 4 × 4 mesh of k-points by up to 0.01. A shift between two layers includes this model's interface dipole. Its error can only be judged from the band offsets, which have the functional's own error too. Over this study's defects the size checks average 0.02, 0.03 and 0.07 eV at charges 0, ±1 and ±2 (about 9, 3 and 6% of the initial-state changes), though far-reaching forms have none. At ±3 and ±4, where few have one, the correction for the defect's images averages 0.4 eV (25%). No higher charge has one, so those are the least sure. ", "notes": ["With the defect in charge +5, the vacancy has moved or spread from the site that is named; N261 lies 2.4 Å from the site of O210, on which it was put; 29 bonds beyond the defect's own atoms have formed or broken, so the changes include a rearrangement of the stack. ", "With the defect in charge +4, the vacancy has moved or spread from the site that is named; N261 lies 2.3 Å from the site of O210, on which it was put; 29 bonds beyond the defect's own atoms have formed or broken, so the changes include a rearrangement of the stack.", "An unpaired electron splits the lines of the atoms that it lies on, and the values are of the mean.", "No value is given where it wasn't run, as r²SCAN's hole had drawn electrons into an empty level. That is so in HSE06 for N261 in charge +5, O76 in charge +5 and N261 in charge +4.", "No value is given where the hole pulls an empty level under the filled ones, and draws electrons into it, which sudden photoemission need not do. That is so in r²SCAN and PBEsol for N261 in charge +5, O76 in charge +5, N261 in charge +4 and O76 in charge +4."], "conventions": "A shift is positive where the binding energy is higher, and counts from a layer's mean line in the clean stack: Hf 4f and O 1s from that of the amorphous HfO₂ and O 1s from that of the amorphous InGa₃Zn₂O₈. A mean line is that of the layer's regular inner atoms, with their mean initial state and the mean screening of up to three of them. A shift's initial-state part is that of the core's Kohn–Sham level in the ground state, and its final-state part is the rest, which comes from how the hole is screened. Where both layers have an element, each atom's shift counts from the layer in which it lies. No shift between the two layers is given, since this model's interface dipole is probably far from a real stack's. Each binding energy is calculated as a difference from the same line in a gas, and put on an absolute scale by the measured N 1s at 405.56 eV in NH₃ (as given in Huang, J. Chem. Theory Comput., 20, 7990, 2024) and O 1s at 539.9 eV in H₂O (as given in Huang, J. Chem. Theory Comput., 20, 7990, 2024). A shift uses no measured value. The valence edge of amorphous InGa₃Zn₂O₈ is its bulk's, at the layer's middle in the clean stack, in each functional's own bands, and a crystal's includes spin–orbit coupling. Its distance from this cell's last filled level is our DFT code's, with r²SCAN's for PBEsol. A measurement from the Fermi level is higher by that level's height over the edge. An IAO charge is an atom's charge in our DFT code's intrinsic atomic orbitals, in HSE06, without the hole. Atoms keep their numbers in the clean stack. A depth counts from the plane that divides two layers, which an interface's own atoms can lie on either side of. Interface 1 is amorphous InGa₃Zn₂O₈ under amorphous HfO₂. Interface 2 is amorphous InGa₃Zn₂O₈ over amorphous HfO₂. Added atoms follow the last. A change is an atom's binding energy with the defect, less its own in the clean stack. Places in Å count from the defect's centre, with z across the layers. In the model of the images the defect is three Gaussian charges of either sign, at that centre and 4 Å above and below it, which add up to its own and are fitted to the far atoms' levels.", "mean_lines_of_the_clean_stack": [{"line": "O 1s", "layer": "amorphous InGa₃Zn₂O₈", "inner_atoms": 45, "of_which_a_hole_counts_in_the_mean": 3, "shift_eV": "the zero", "O 1s binding energy from the valence edge of amorphous InGa₃Zn₂O₈, eV": {"HSE06": 528.02, "r²SCAN": 528.84, "PBEsol": 529.15}, "standard_deviation_of_their_initial_state_shifts_in_PBEsol_eV": 0.37, "slope_of_the_layer's_initial_state_shifts_along_z_in_PBEsol_eV_per_nm": 0.4, "part of the line that is screening by the other layers, in the continuum model, eV": -0.01}, {"line": "Hf 4f", "layer": "amorphous HfO₂", "inner_atoms": 20, "of_which_a_hole_counts_in_the_mean": 3, "shift_eV": "the zero", "Hf 4f binding energy on a scale that puts the mean O 1s line of the amorphous HfO₂ at 531 eV, less that of gaseous HfF₄ from the vacuum, eV": {"HSE06": -7.89, "r²SCAN": -7.83, "PBEsol": -7.97}, "standard_deviation_of_their_initial_state_shifts_in_PBEsol_eV": 0.17, "slope_of_the_layer's_initial_state_shifts_along_z_in_PBEsol_eV_per_nm": 0.06, "part of the line that is screening by the other layers, in the continuum model, eV": 0.01}, {"line": "O 1s", "layer": "amorphous HfO₂", "inner_atoms": 43, "of_which_a_hole_counts_in_the_mean": 3, "shift_eV": "the zero", "standard_deviation_of_their_initial_state_shifts_in_PBEsol_eV": 0.21, "slope_of_the_layer's_initial_state_shifts_along_z_in_PBEsol_eV_per_nm": 0.06, "part of the line that is screening by the other layers, in the continuum model, eV": 0.01}], "the_same_atoms_in_the_clean_stack": [{"atom": "Hf173", "place": "2.5 Å into the amorphous HfO₂ from interface 1", "bonds_angstrom": {"O136": 2.003, "O139": 2.023, "O210": 2.077, "O229": 2.214, "O89": 2.23, "O243": 2.272}, "iao_charge": 1.55, "Hf 4f shift, eV": {"HSE06": 0.14, "r²SCAN": 0.11, "PBEsol": 0.09}, "parts_of_PBEsol's_shift_eV": {"initial_state": 0.12, "final_state": -0.03}}, {"atom": "O76", "place": "1.3 Å into the amorphous InGa₃Zn₂O₈ from interface 1", "bonds_angstrom": {"Ga19": 1.82, "Zn55": 1.844, "Zn41": 1.935}, "bond_angles_degrees": [113, 118, 128], "iao_charge": -1.15, "O 1s shift, eV": {"HSE06": -1.07, "r²SCAN": -0.98, "PBEsol": -0.88}, "parts_of_PBEsol's_shift_eV": {"initial_state": -1.02, "final_state": 0.14}}], "with_the_defect": [{"charge": "+5", "net_spin_moment_mu_B": 0, "Fermi levels at which our DFT code's HSE06 has it lowest of the charges that stayed at the defect, in eV over the valence edge of amorphous InGa₃Zn₂O₈ where that layer comes nearest, in a gap of 2.86 eV": [0.0], "place": "0.3 Å into the amorphous HfO₂ from interface 1", "new_bonds_angstrom": {"Ga19–O121": 1.89, "Zn41–O117": 2.18, "Zn51–O95": 2.2, "Zn60–O213": 2.15, "O64–Hf173": 2.29, "O73–Hf164": 2.16, "O76–N261": 1.2, "O137–Hf174": 2.16, "Hf161–O257": 2.19, "Hf161–N261": 2.3, "Hf166–O184": 2.6, "Hf171–O255": 2.41, "Hf173–O201": 2.0, "Hf173–O214": 2.35, "Hf174–O221": 2.06, "Hf178–O242": 2.09, "O229–N261": 1.26}, "broken_bonds_angstrom": {"Ga2–O91": 2.65, "Ga19–O76": 2.91, "Ga29–O251": 2.95, "Zn41–O76": 3.71, "Zn59–O121": 2.73, "Zn60–O109": 2.42, "O64–Hf180": 3.08, "Hf159–O214": 3.09, "Hf161–O229": 2.97, "Hf164–O201": 4.94, "Hf166–O221": 4.56, "Hf167–O201": 3.56, "Hf171–O182": 3.55, "Hf172–O242": 3.42, "Hf176–O221": 4.44}, "atoms_with_a_hole": [{"atom": "N261", "which": "added", "place": "0.3 Å into the amorphous HfO₂ from interface 1", "bonds_angstrom": {"O76": 1.201, "O229": 1.259, "Hf161": 2.303}, "bond_angles_degrees": [109, 119, 132], "iao_charge": 0.37}, {"atom": "Hf173", "which": "3.4 Å from the defect's centre", "place": "3.0 Å into the amorphous HfO₂ from interface 1", "bonds_angstrom": {"O201": 2.003, "O136": 2.033, "O139": 2.152, "O243": 2.187, "O64": 2.294, "O89": 2.299, "O214": 2.353, "O229": 2.599}, "iao_charge": 1.55, "Hf 4f shift, eV": {"HSE06": 0.94, "r²SCAN": 0.88, "PBEsol": 0.82}, "parts_of_PBEsol's_shift_eV": {"initial_state": 0.88, "final_state": -0.06}, "change_eV": {"HSE06": 0.8, "r²SCAN": 0.77, "PBEsol": 0.73}, "parts_of_PBEsol's_change_eV": {"initial_state": 0.77, "final_state": -0.04}}, {"atom": "O76", "which": "bonded to the added N", "place": "0.5 Å into the amorphous InGa₃Zn₂O₈ from interface 1", "bonds_angstrom": {"N261": 1.201, "Zn55": 2.097}, "bond_angles_degrees": [116], "iao_charge": -0.32}], "near_atoms_angstrom": {"N261": [0.0, 0.0, 0.0], "O76": [-0.71, -0.59, -0.77], "O229": [-0.08, -0.27, 1.23], "Hf161": [1.51, 1.71, -0.31], "O72": [2.65, 0.37, 0.71], "O213": [2.16, -0.01, -1.82], "Zn55": [-2.76, -0.5, -0.38], "O201": [-0.96, 2.24, 1.45], "Hf146": [0.22, -1.99, 2.55], "O85": [2.1, -2.48, -0.39], "O84": [-0.7, -3.05, 1.02], "O136": [-2.94, -0.33, 1.5], "Hf173": [-1.87, 0.94, 2.67], "O104": [-1.01, 0.89, -3.2], "O257": [0.25, 3.42, -0.84], "O63": [-3.23, 1.22], "Ga21": [2.06, -1.95, -2.2]}, "PBEsol's initial-state changes of the near atoms' lines, with no hole, eV": {"O76 1s": 4.21, "O229 1s": 3.53, "Hf161 4f": 0.76, "O72 1s": 0.76, "O213 1s": 1.06, "Zn55 2p": 1.32, "O201 1s": 0.32, "Hf146 4f": 0.87, "O85 1s": 0.95, "O84 1s": 0.8, "O136 1s": 0.62, "Hf173 4f": 0.77, "O104 1s": 1.11, "O257 1s": 1.25, "O63 1s": 0.93, "Ga21 2p": 0.76}}, {"charge": "+4", "net_spin_moment_mu_B": 1, "hirshfeld_spins_in_dft's_HSE06": {"O76": 0.28, "N261": 0.49}, "place": "0.3 Å into the amorphous HfO₂ from interface 1", "new_bonds_angstrom": {"Ga19–O121": 1.91, "Zn41–O117": 2.21, "Zn51–O95": 2.25, "Zn60–O213": 2.14, "O64–Hf173": 2.27, "O73–Hf164": 2.17, "O76–N261": 1.26, "O137–Hf174": 2.16, "Hf161–O257": 2.27, "Hf161–N261": 2.16, "Hf166–O184": 2.66, "Hf171–O255": 2.4, "Hf173–O201": 1.99, "Hf173–O214": 2.4, "Hf174–O221": 2.08, "Hf178–O242": 2.09, "O229–N261": 1.37}, "broken_bonds_angstrom": {"Ga2–O91": 2.67, "Ga19–O76": 2.84, "Ga29–O251": 2.86, "Zn41–O76": 3.64, "Zn59–O121": 2.74, "Zn60–O109": 2.36, "O64–Hf180": 3.06, "Hf159–O214": 3.07, "Hf161–O229": 2.95, "Hf164–O201": 4.88, "Hf166–O221": 4.54, "Hf167–O201": 3.44, "Hf171–O182": 3.52, "Hf172–O242": 3.44, "Hf176–O221": 4.4}, "atoms_with_a_hole": [{"atom": "N261", "which": "added", "place": "0.3 Å into the amorphous HfO₂ from interface 1", "bonds_angstrom": {"O76": 1.265, "O229": 1.372, "Hf161": 2.165}, "bond_angles_degrees": [111, 115, 134], "iao_charge": 0.12}, {"atom": "Hf173", "which": "3.2 Å from the defect's centre", "place": "2.9 Å into the amorphous HfO₂ from interface 1", "bonds_angstrom": {"O201": 1.99, "O136": 2.04, "O139": 2.19, "O243": 2.258, "O64": 2.274, "O229": 2.287, "O89": 2.363, "O214": 2.395}, "iao_charge": 1.56, "Hf 4f shift, eV": {"HSE06": 0.65, "r²SCAN": 0.61, "PBEsol": 0.56}, "parts_of_PBEsol's_shift_eV": {"initial_state": 0.64, "final_state": -0.08}, "change_eV": {"HSE06": 0.51, "r²SCAN": 0.5, "PBEsol": 0.47}, "parts_of_PBEsol's_change_eV": {"initial_state": 0.52, "final_state": -0.05}}, {"atom": "O76", "which": "bonded to the added N", "place": "0.5 Å into the amorphous InGa₃Zn₂O₈ from interface 1", "bonds_angstrom": {"N261": 1.265, "Zn55": 1.958}, "bond_angles_degrees": [110], "iao_charge": -0.5, "O 1s shift, eV": {"HSE06": 1.92}, "change_eV": {"HSE06": 2.99}}], "near_atoms_angstrom": {"N261": [0.0, 0.0, 0.0], "O76": [-0.65, -0.73, -0.8], "O229": [-0.19, -0.29, 1.33], "Hf161": [1.52, 1.52, -0.27], "Zn55": [-2.56, -0.63, -0.4], "O72": [2.68, 0.22, 0.75], "O213": [2.23, -0.15, -1.81], "O201": [-0.98, 2.25, 1.52], "Hf146": [0.3, -2.01, 2.48], "Hf173": [-1.77, 0.78, 2.6], "O136": [-2.95, -0.43, 1.46], "O84": [-0.65, -3.15, 1.03], "O85": [2.15, -2.61, -0.4], "O104": [-0.97, 0.79, -3.22], "O257": [0.29, 3.35, -0.82], "O63": [-3.22, 1.07, -0.97], "O137": [1.86, 2.75, 1.3]}, "PBEsol's initial-state changes of the near atoms' lines, with no hole, eV": {"O76 1s": 2.58, "O229 1s": 2.29, "Hf161 4f": 0.38, "Zn55 2p": 0.64, "O72 1s": 0.56, "O213 1s": 0.85, "O201 1s": 0.05, "Hf146 4f": 0.75, "Hf173 4f": 0.52, "O136 1s": 0.37, "O84 1s": 0.59, "O85 1s": 0.76, "O104 1s": 0.95, "O257 1s": 0.98, "O63 1s": 0.64, "O137 1s": 0.72}}, {"charge": "−1", "net_spin_moment_mu_B": 0, "Fermi levels at which our DFT code's HSE06 has it lowest of the charges that stayed at the defect, in eV over the valence edge of amorphous InGa₃Zn₂O₈ where that layer comes nearest, in a gap of 2.86 eV": [2.86], "place": "1.0 Å into the amorphous HfO₂ from interface 1", "new_bonds_angstrom": {"Hf161–N261": 2.09, "Hf173–N261": 2.04, "Hf174–N261": 2.01}, "atoms_with_a_hole": [{"atom": "N261", "which": "added", "place": "1.0 Å into the amorphous HfO₂ from interface 1", "bonds_angstrom": {"Hf174": 2.011, "Hf173": 2.041, "Hf161": 2.091}, "bond_angles_degrees": [107, 112, 125], "iao_charge": -0.92, "N 1s binding energy on a scale that puts the mean O 1s line of the amorphous HfO₂ at 531 eV, eV": {"HSE06": 396.15, "r²SCAN": 396.06, "PBEsol": 396.19}}, {"atom": "Hf173", "which": "bonded to the added N", "place": "2.4 Å into the amorphous HfO₂ from interface 1", "bonds_angstrom": {"O136": 2.037, "O139": 2.038, "N261": 2.041, "O229": 2.185, "O89": 2.284, "O243": 2.395}, "iao_charge": 1.46, "Hf 4f shift, eV": {"HSE06": -0.65, "r²SCAN": -0.65, "PBEsol": -0.61}, "parts_of_PBEsol's_shift_eV": {"initial_state": -0.49, "final_state": -0.12}, "change_eV": {"HSE06": -0.8, "r²SCAN": -0.76, "PBEsol": -0.7}, "parts_of_PBEsol's_change_eV": {"initial_state": -0.61, "final_state": -0.09}}, {"atom": "O76", "which": "4.4 Å from the defect's centre", "place": "1.3 Å into the amorphous InGa₃Zn₂O₈ from interface 1", "bonds_angstrom": {"Ga19": 1.816, "Zn55": 1.841, "Zn41": 1.931}, "bond_angles_degrees": [113, 119, 127], "iao_charge": -1.15, "O 1s shift, eV": {"HSE06": -1.19, "r²SCAN": -1.09, "PBEsol": -0.99}, "parts_of_PBEsol's_shift_eV": {"initial_state": -1.14, "final_state": 0.15}, "change_eV": {"HSE06": -0.12, "r²SCAN": -0.12, "PBEsol": -0.11}, "parts_of_PBEsol's_change_eV": {"initial_state": -0.12, "final_state": 0.01}}], "near_atoms_angstrom": {"N261": [0.0, 0.0, 0.0], "Hf174": [0.07, 0.4], "Hf173": [-1.04, -1.03, 1.42], "Hf161": [1.65, -1.17, -0.51], "O229": [0.44, -2.45, 0.69], "O137": [2.77, 0.1, 0.73], "O257": [0.59, 2.28, -1.66], "O89": [-2.77, 0.37, 0.9], "O139": [0.24, -0.83, 3.0], "O201": [-0.26, 1.95, 2.42], "O114": [2.65, 0.1, -2.13], "O130": [-1.43, 3.18, -0.25], "O136": [-2.38, -2.46, 0.88], "O117": [1.68, 3.0, 1.02], "O63": [-2.99, -1.11, -1.74], "Zn51": [1.54, 1.47, -3.03], "Zn55": [-2.25, -2.78, -1.01], "O76": [-1.15, -3.61, -2.23]}, "PBEsol's initial-state changes of the near atoms' lines, with no hole, eV": {"Hf174 4f": -0.58, "Hf173 4f": -0.61, "Hf161 4f": -0.6, "O229 1s": -0.26, "O137 1s": -0.29, "O257 1s": -0.3, "O89 1s": -0.28, "O139 1s": -0.18, "O201 1s": -0.26, "O114 1s": -0.18, "O130 1s": -0.27, "O136 1s": -0.24, "O117 1s": -0.37, "O63 1s": -0.16, "Zn51 2p": -0.18, "Zn55 2p": -0.16}}], "agreement_of_the_functionals_on_the_changes": {"margin": 0.1, "all methods": {"on_each_atom's_sign": {"agree": 4, "disagree": 0}, "on_each_pair's_order": {"agree": 6, "disagree": 0}}, "r²SCAN against HSE06": {"on_each_atom's_sign": {"agree": 4, "disagree": 0}, "on_each_pair's_order": {"agree": 6, "disagree": 0}, "mean_difference": 0.0, "mean_absolute_difference_as_percent_of_the_mean_size": 3.6, "mean_absolute_difference_in_changes_between_atoms_as_percent_of_their_mean_size": 4.1}, "PBEsol against HSE06": {"on_each_atom's_sign": {"agree": 4, "disagree": 0}, "on_each_pair's_order": {"agree": 6, "disagree": 0}, "mean_difference": 0.0, "mean_absolute_difference_as_percent_of_the_mean_size": 9.9, "mean_absolute_difference_in_changes_between_atoms_as_percent_of_their_mean_size": 10.3}}, "median minutes for one hole on 32 CPUs, with each functional starting from the last one's orbitals": {"PBEsol": 12.4, "r²SCAN": 10.0, "HSE06": 102.0}, "run_times": ["single points of the ground state in VASP, in PBEsol, then r²SCAN, then HSE06, 4 runs (260 atoms): 8,907 to 14,958 s each on 32 vCPUs (AMD EPYC, Intel Xeon).", "single points with a core hole in VASP, in PBEsol, then r²SCAN, then HSE06, 17 runs (260 atoms): 5,050 to 19,375 s each on 32 vCPUs (AMD EPYC, Intel Xeon).", "single points with a core hole in VASP, in PBEsol, then r²SCAN, 4 runs (260 atoms): 2,592 to 4,996 s each on 32 vCPUs (AMD EPYC, Intel Xeon)."]}